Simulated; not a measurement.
{"series": "Ions by the loss of Me from SnMeₙ(vinyl), in the gas", "what_changes": "the number of Me ligands, n", "about": "These values are gathered from the members' own records, and the series may have further members that aren't given here. A pair of members is compared in the methods that have both. The methods disagree on it if two put it in opposite orders, each by more than any stated margin, and it's otherwise too close to tell if one is within that margin. Signs are counted likewise. A percentage is null where the mean size is within the margin. Agreement between methods doesn't show that they're right.", "quantities": [{"quantity": "the threshold at 0 K of dissociative attachment, with the electron on what is lost, in eV", "methods_and_checks": ["A threshold is the least energy that an electron has to bring for the parts at rest, with no barrier or resonance calculated, and a negative one means that the step gives out energy. Single points in PySCF, in a triple-zeta basis with diffuse functions (quadruple zeta for CCSD(T)), on ωB97X-D3(BJ) structures, with a shared spin–orbit shift and, unless the value is vertical, zero-point energy. A member may never have been made. Each ion has the lowest form that any start reached. Other isomers weren't searched for, and may lie lower. Thresholds of attachment aren't checked against measurements."], "members": [{"member": "e⁻ + SnMe(vinyl) → Sn(vinyl) + CH3⁻", "ωB97M-V": 2.34, "PBE0-D3(BJ)": 2.4, "r²SCAN-D4": 2.31, "B2GP-PLYP-D3(BJ)": 2.38, "CCSD(T)": 2.33}, {"member": "e⁻ + SnMe2(vinyl) → SnMe(vinyl) + CH3⁻", "ωB97M-V": 1.54, "PBE0-D3(BJ)": 1.7, "r²SCAN-D4": 1.68, "B2GP-PLYP-D3(BJ)": 1.54, "CCSD(T)": 1.53}, {"member": "e⁻ + SnMe3(vinyl) → SnMe2(vinyl) + CH3⁻", "ωB97M-V": 2.92, "PBE0-D3(BJ)": 2.93, "r²SCAN-D4": 2.78, "B2GP-PLYP-D3(BJ)": 2.95, "CCSD(T)": 2.93}], "agreement": {"margin": 0.05, "all methods": {"on_each_member's_sign": {"agree": 3, "disagree": 0}, "on_each_pair's_order": {"agree": 3, "disagree": 0}}, "PBE0-D3(BJ) against ωB97M-V": {"on_each_member's_sign": {"agree": 3, "disagree": 0}, "on_each_pair's_order": {"agree": 3, "disagree": 0}, "mean_difference": 0.0767, "mean_absolute_difference_as_percent_of_the_mean_size": 3.4, "mean_absolute_difference_in_changes_between_members_as_percent_of_their_mean_size": 10.9}, "r²SCAN-D4 against ωB97M-V": {"on_each_member's_sign": {"agree": 3, "disagree": 0}, "on_each_pair's_order": {"agree": 3, "disagree": 0}, "mean_difference": -0.01, "mean_absolute_difference_as_percent_of_the_mean_size": 4.6, "mean_absolute_difference_in_changes_between_members_as_percent_of_their_mean_size": 20.3}, "B2GP-PLYP-D3(BJ) against ωB97M-V": {"on_each_member's_sign": {"agree": 3, "disagree": 0}, "on_each_pair's_order": {"agree": 3, "disagree": 0}, "mean_difference": 0.0233, "mean_absolute_difference_as_percent_of_the_mean_size": 1.0, "mean_absolute_difference_in_changes_between_members_as_percent_of_their_mean_size": 2.9}, "CCSD(T) against ωB97M-V": {"on_each_member's_sign": {"agree": 3, "disagree": 0}, "on_each_pair's_order": {"agree": 3, "disagree": 0}, "mean_difference": -0.00333, "mean_absolute_difference_as_percent_of_the_mean_size": 0.4, "mean_absolute_difference_in_changes_between_members_as_percent_of_their_mean_size": 1.4}}}, {"quantity": "the threshold at 0 K of dissociative ionisation, in eV", "methods_and_checks": ["A threshold is the least energy that an electron has to bring for the parts at rest, with no barrier or resonance calculated, and a negative one means that the step gives out energy. Single points in PySCF, in a triple-zeta basis with diffuse functions (quadruple zeta for CCSD(T)), on ωB97X-D3(BJ) structures, with a shared spin–orbit shift and, unless the value is vertical, zero-point energy. A member may never have been made. Each ion has the lowest form that any start reached. Other isomers weren't searched for, and may lie lower. The check that follows covers only the members that are marked as within it. On 16 measured thresholds of dissociative ionisation (of halomethanes, three hydrides and three carbonyls), ωB97M-V is off by a mean of 0.25 eV (2.1%), which passes the limit of 3% that was set beforehand, as do its trends."], "members": [{"member": "e⁻ + SnMe(vinyl) → Sn(vinyl)⁺ + CH3 + 2 e⁻", "ωB97M-V": 9.08, "PBE0-D3(BJ)": 9.06, "r²SCAN-D4": 8.99, "B2GP-PLYP-D3(BJ)": 9.01, "CCSD(T)": 9.12}, {"member": "e⁻ + SnMe2(vinyl) → SnMe(vinyl)⁺ + CH3 + 2 e⁻", "ωB97M-V": 9.29, "PBE0-D3(BJ)": 9.21, "r²SCAN-D4": 9.11, "B2GP-PLYP-D3(BJ)": 9.18, "CCSD(T)": 9.37}, {"member": "e⁻ + SnMe3(vinyl) → SnMe2(vinyl)⁺ + CH3 + 2 e⁻", "ωB97M-V": 9.23, "PBE0-D3(BJ)": 9.11, "r²SCAN-D4": 9.01, "B2GP-PLYP-D3(BJ)": 9.13, "CCSD(T)": 9.3}], "agreement": {"margin": 0.05, "all methods": {"on_each_member's_sign": {"agree": 3, "disagree": 0}, "on_each_pair's_order": {"agree": 1, "disagree": 0, "too_close_to_tell": 2}}, "PBE0-D3(BJ) against ωB97M-V": {"on_each_member's_sign": {"agree": 3, "disagree": 0}, "on_each_pair's_order": {"agree": 2, "disagree": 0, "too_close_to_tell": 1}, "mean_difference": -0.0733, "mean_absolute_difference_as_percent_of_the_mean_size": 0.8, "mean_absolute_difference_in_changes_between_members_as_percent_of_their_mean_size": 47.6}, "r²SCAN-D4 against ωB97M-V": {"on_each_member's_sign": {"agree": 3, "disagree": 0}, "on_each_pair's_order": {"agree": 2, "disagree": 0, "too_close_to_tell": 1}, "mean_difference": -0.163, "mean_absolute_difference_as_percent_of_the_mean_size": 1.8, "mean_absolute_difference_in_changes_between_members_as_percent_of_their_mean_size": 61.9}, "B2GP-PLYP-D3(BJ) against ωB97M-V": {"on_each_member's_sign": {"agree": 3, "disagree": 0}, "on_each_pair's_order": {"agree": 2, "disagree": 0, "too_close_to_tell": 1}, "mean_difference": -0.0933, "mean_absolute_difference_as_percent_of_the_mean_size": 1.0, "mean_absolute_difference_in_changes_between_members_as_percent_of_their_mean_size": 19.0}, "CCSD(T) against ωB97M-V": {"on_each_member's_sign": {"agree": 3, "disagree": 0}, "on_each_pair's_order": {"agree": 3, "disagree": 0}, "mean_difference": 0.0633, "mean_absolute_difference_as_percent_of_the_mean_size": 0.7, "mean_absolute_difference_in_changes_between_members_as_percent_of_their_mean_size": 19.0}}}, {"quantity": "the threshold at 0 K of dissociative attachment, with the electron on what remains, in eV", "methods_and_checks": ["A threshold is the least energy that an electron has to bring for the parts at rest, with no barrier or resonance calculated, and a negative one means that the step gives out energy. Single points in PySCF, in a triple-zeta basis with diffuse functions (quadruple zeta for CCSD(T)), on ωB97X-D3(BJ) structures, with a shared spin–orbit shift and, unless the value is vertical, zero-point energy. A member may never have been made. Each ion has the lowest form that any start reached. Other isomers weren't searched for, and may lie lower. Thresholds of attachment aren't checked against measurements."], "members": [{"member": "e⁻ + SnMe(vinyl) → Sn(vinyl)⁻ + CH3", "ωB97M-V": 1.4, "PBE0-D3(BJ)": 1.21, "r²SCAN-D4": 0.95, "B2GP-PLYP-D3(BJ)": 1.35, "CCSD(T)": 1.3}, {"member": "e⁻ + SnMe2(vinyl) → SnMe(vinyl)⁻ + CH3", "ωB97M-V": 0.73, "PBE0-D3(BJ)": 0.68, "r²SCAN-D4": 0.48, "B2GP-PLYP-D3(BJ)": 0.65, "CCSD(T)": 0.66}, {"member": "e⁻ + SnMe3(vinyl) → SnMe2(vinyl)⁻ + CH3", "ωB97M-V": 1.27, "PBE0-D3(BJ)": 1.26, "r²SCAN-D4": 1.02, "B2GP-PLYP-D3(BJ)": 1.2, "CCSD(T)": 1.23}], "agreement": {"margin": 0.05, "all methods": {"on_each_member's_sign": {"agree": 3, "disagree": 0}, "on_each_pair's_order": {"agree": 2, "disagree": 1}}, "PBE0-D3(BJ) against ωB97M-V": {"on_each_member's_sign": {"agree": 3, "disagree": 0}, "on_each_pair's_order": {"agree": 2, "disagree": 0, "too_close_to_tell": 1}, "mean_difference": -0.0833, "mean_absolute_difference_as_percent_of_the_mean_size": 7.4, "mean_absolute_difference_in_changes_between_members_as_percent_of_their_mean_size": 26.9}, "r²SCAN-D4 against ωB97M-V": {"on_each_member's_sign": {"agree": 3, "disagree": 0}, "on_each_pair's_order": {"agree": 2, "disagree": 1}, "mean_difference": -0.317, "mean_absolute_difference_as_percent_of_the_mean_size": 27.9, "mean_absolute_difference_in_changes_between_members_as_percent_of_their_mean_size": 29.9}, "B2GP-PLYP-D3(BJ) against ωB97M-V": {"on_each_member's_sign": {"agree": 3, "disagree": 0}, "on_each_pair's_order": {"agree": 3, "disagree": 0}, "mean_difference": -0.0667, "mean_absolute_difference_as_percent_of_the_mean_size": 5.9, "mean_absolute_difference_in_changes_between_members_as_percent_of_their_mean_size": 4.5}, "CCSD(T) against ωB97M-V": {"on_each_member's_sign": {"agree": 3, "disagree": 0}, "on_each_pair's_order": {"agree": 3, "disagree": 0}, "mean_difference": -0.07, "mean_absolute_difference_as_percent_of_the_mean_size": 6.2, "mean_absolute_difference_in_changes_between_members_as_percent_of_their_mean_size": 9.0}}}]}